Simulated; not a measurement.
{"formula": "Ca(PF6)2", "space_group": "P-4m2", "property": "electronic permittivity and Born charges", "method": {"name": "HSE06 perturbation theory, with the ions held, on the structure from r²SCAN+rVV10", "program": "dft", "known_error": "In our tests of HSE06 on 19 crystals without moments, the electronic permittivity was typically 2% from the measured one, and at worst 35% too low."}, "notes": ["The indices and the reflectance, at normal incidence, hold well below the gap and above the vibrations, and the polarisability is by Clausius and Mossotti's relation. A single permittivity is a mean over directions, and the single index and the reflectance follow from the mean electronic permittivity. The principal indices are listed lowest first, and the birefringence is their spread.", "Tensors have x along a and y in the plane of a and b, and a Born tensor is that of the atom at its site's listed position, with a row for each direction of the field. An element's sites are numbered in the structure's order.", "The remaining notes are on the crystal's structure and ground state.", "The gap of a halide in r²SCAN+rVV10 is typically 25 to 35% too narrow, by our tests."], "caution": "Some of these results are doubtful; see the notes after them.", "structure": {"cell": {"a": 5.118, "c": 7.268}, "sites": [["Ca", "1a", 0, 0, 0], ["P", "2g", 0, 0.5, 0.2537], ["F", "2g", 0, 0.5, 0.0209], ["F", "2g", 0, 0.5, 0.4674], ["F", "8l", 0.2203, 0.2743, 0.2398]], "relaxed_in": "r²SCAN+rVV10", "starting_structure": "a calculated one, made by putting other elements into a structure from the Materials Project or the Crystallography Open Database and relaxing it with the learned potential PET-OMat"}, "values": {"electronic_permittivity": 1.83, "refractive_index": 1.35, "principal_refractive_indices": [1.351, 1.354, 1.354], "birefringence": 0.003, "reflectance_below_the_gap": 0.022, "electronic_polarisability_Å3_per_formula_unit": 9.85, "electronic_permittivity_tensor": [[1.83, 0, 0], [0, 1.83, 0], [0, 0, 1.82]], "born_charges_e": [{"site": "Ca", "mean": 2.33, "tensor": [[2.38, 0, 0], [0, 2.38, 0], [0, 0, 2.22]]}, {"site": "P", "mean": 3.75, "tensor": [[3.49, 0, 0], [0, 4.01, 0], [0, 0, 3.76]]}, {"site": "F1", "mean": -0.89, "tensor": [[-0.55, 0, 0], [0, -1.0, 0], [0, 0, -1.13]]}, {"site": "F2", "mean": -0.74, "tensor": [[-0.5, 0, 0], [0, -0.57, 0], [0, 0, -1.16]]}, {"site": "F3", "mean": -0.82, "tensor": [[-0.81, 0.25, 0], [0.26, -1.01, -0.14], [-0.01, -0.13, -0.64]]}]}, "ground_state": {"method": "r²SCAN+rVV10", "program": "dft", "energy_above_hull_meV_per_atom": 21, "magnetic_order": "none"}, "notes_on_the_results": {"notes": ["The structure's stability wasn't tested in HSE06. In r²SCAN+rVV10 a vibration at Γ is imaginary, at 56i cm⁻¹."]}, "run_times": {"this_property": ["HSE06 single point (15 atoms, 18 k-points): 8 s on 16 vCPUs (AMD EPYC).", "HSE06 DFPT permittivity and Born charges with their ground state (15 atoms, 18 k-points, further k-points of its own for the field's response): 33 s on 16 vCPUs (AMD EPYC).", "Together these used 11 vCPU-minutes."]}}